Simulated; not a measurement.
{"formula": "Ra2EuSbO6", "space_group": "Fm-3m", "property": "Mössbauer parameters", "of": {"nucleus": "121Sb"}, "method": {"name": "r²SCAN", "program": "dft", "known_error": "In our tests its isomer shifts missed 16 measured ones by 0.5 mm/s on average, and its quadrupole couplings missed 83 measured ones of various elements, three of them Sb's, by 10% in the median."}, "notes": ["The parameters are for atoms at rest. Velocities are for the γ ray of 37.13 keV. The coupling is eQVzz, for the ground level's tabulated quadrupole moment Q of −543 mb (Stone, IAEA, INDC(NDS)-0833, 2021).", "The hyperfine field rests on the calculated magnetic order, leaves out its orbital and dipolar parts, and isn't given as a value. At Sb in Pd₂MnSb it was 15% too large (Phys. Rev. C 13, OSTI 7362589).", "The isomer shift is against InSb, from the density at the nucleus by a straight line that is fitted to the measured shifts of 16 sites. In our tests that line put InSb itself at +0.47 mm/s, and not at zero. How well it ranks similar crystals hasn't been tested.", "Spin–orbit coupling is left out, which can move the gradients at and beside Eu and Sb. In our tests it moved some heavy elements' by next to nothing, and Bi's in Bi₂Se₃ by over half.", "The gradients are those of the magnetic state, whose order, uneven filling of the orbitals or slight distortion can give a site a gradient or an asymmetry that the structure's symmetry forbids.", "The remaining notes are on the crystal's structure and ground state.", "Nearly all the compounds of Ra from which the hull is built are copies of like elements' compounds, so a missing competing phase is likelier than usual.", "r²SCAN puts Eu's filled 4f levels too high, which narrows the gap of a compound of divalent Eu or closes it, and its volume can be 5% too small. It also binds trivalent Eu too weakly, by about 0.6 eV for each Eu atom beyond its usual error, in our test against measurement.", "Beside the open 4f shell of trivalent Ce, Eu or Yb, the gap in r²SCAN usually opens at the 4f levels, and was 4 to 8 times too narrow in our tests on five oxides.", "r²SCAN can choose the wrong magnetic order, or give one to a crystal that really has none."], "caution": "The crystal's structure or ground state is in some doubt; see the notes after the results.", "structure": {"cell": {"a": 8.598}, "sites": [["Ra", "8c", 0.25, 0.25, 0.25], ["Eu", "4a", 0, 0, 0], ["Sb", "4b", 0.5, 0.5, 0.5], ["O", "24e", 0.2668, 0, 0]], "relaxed_in": "r²SCAN", "starting_structure": "a guess, made by putting other elements into another crystal's structure, with its cell estimated from like compounds, by learned potentials and a fit to DFT's volumes"}, "values": {"sites": {"Sb": {"isomer_shift_mm_per_s": 8.02, "quadrupole_coupling_mm_per_s": 0.02, "Vzz_1e21_V_per_m2": -0.051, "asymmetry": 0, "Vzz_axis": "along ⟨111⟩", "contact_hyperfine_field_T": null}}}, "ground_state": {"method": "r²SCAN", "program": "dft", "energy_above_hull_meV_per_atom": 0, "magnetic_order": "ferromagnetic"}, "notes_on_the_results": {"notes": ["At Sb the calculation gives a contact hyperfine field of +3.6 T, counted as positive along the crystal's net spin moment.", "By Löwdin's projections, Sb's valence shell holds 0.95 s and 1.79 p electrons, of which the p orbital along the axis of Vzz holds 0.60 electrons, and the two across it 0.60 each on average. These counts move charge from anions to cations, so they compare only between sites with like neighbours, and to about 0.03 electron. In our tests an imbalance of under 0.2 electron followed the gradient poorly. In a few test crystals an s electron was worth about −19 mm/s of shift, and a p electron +1.", "The structure's symmetry would allow no gradient at Sb, but the calculated crystal lies slightly off that symmetry, by too little to be shown.", "The remaining notes are on the crystal's structure and ground state.", "Its Eu has a moment of about 6 μB, which marks it as trivalent, or nearly so. The real trivalent ion has no moment in its ground state, since its orbital moment, which is left out here, cancels its spin. r²SCAN also puts its one empty majority-spin 4f level at or just above the Fermi level, which closes any real gap or makes it far too narrow.", "A distortion to a lower symmetry strains the crystal by up to 0.3%, which is averaged out in the structure that is given."]}, "run_times": {"this_property": ["r²SCAN single point with electric field gradients (10 atoms, 6×6×6 k-mesh, spin-polarised): 42 s on 4 vCPUs (Intel Xeon).", "r²SCAN single point (10 atoms, 6×6×6 k-mesh, spin-polarised): 79 s on 4 vCPUs (Intel Xeon).", "Together these used 8.1 vCPU-minutes."]}}